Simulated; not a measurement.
{"formula": "BiScO4", "space_group": "P2/c", "property": "surface energy and band edges", "of": {"face": "(0 1 0)", "termination": "2 O, with Sc at 0.35 Å beneath it as cut"}, "method": {"name": "r²SCAN on a slab, with HSE06 for the band edges that are marked so", "program": "dft", "known_error": "In our tests on ten faces, ionisation energies were on average 0.4 eV off in HSE06 and 0.8 in r²SCAN, and up to 1.1 and 1.7 too low (MgO), and seven faces' affinities 0.3 and 0.4 eV off on average, and up to 0.9 and 1.2; the surface energy is untested."}, "notes": ["The band edges are the crystal's own, and leave out the face's states in the gap.", "The cut breaks 15.3 Sc–O (2.13 Å) bonds per nm², for the two new faces together.", "The slab is bare and stoichiometric. A learned potential (PET-OMat) chose its cut and starting positions, from which r²SCAN relaxed it, with its middle held. A reconstruction may have been missed.", "The remaining notes are on the crystal's structure and ground state.", "The gap in r²SCAN is typically 20 to 30% too narrow, by our tests."], "values": {"surface_energy_J_per_m2": 1.26, "ionisation_energy_eV": 7.57, "electron_affinity_eV": 6.01, "ionisation_energy_hse06_eV": 8.35, "electron_affinity_hse06_eV": 5.77, "gap_at_face_eV": 1.4, "filled_surface_states_above_valence_top_eV": 0.16, "tensile_surface_stress_averaged_over_directions_N_per_m": 1.3, "outer_atoms_move_out_from_slab_middle_A": {"O": -0.01}}, "structure": {"cell": {"a": 4.903, "b": 5.804, "c": 5.324, "beta": 91.31}, "sites": [["Bi", "2e", 0, 0.1751, 0.25], ["Sc", "2f", 0.5, 0.6643, 0.25], ["O", "4g", 0.2291, 0.1057, 0.9253], ["O", "4g", 0.2723, 0.3964, 0.4205]], "relaxed_in": "r²SCAN", "starting_structure": "a calculated one from the Open Quantum Materials Database", "slab": {"atoms": 36, "thickness_A": 17.4, "surface_cell": {"a": 4.9, "b": 5.32, "gamma": 91.3}}}, "ground_state": {"method": "r²SCAN", "program": "dft", "energy_above_hull_meV_per_atom": 23, "magnetic_order": "none"}, "notes_on_the_results": {"notes": ["The values leave out spin–orbit coupling, which takes the crystal's gap from 1.56 to 1.60 eV, and can move both band edges.", "Another cut of this face gives 1.25 J/m²."]}, "run_times": {"this_property": ["The learned potential PET-OMat, first guess at the structure, which DFT may not use (12 atoms): 7 s on 4 vCPUs (AMD EPYC).", "The learned potential PET-OMat, screening and relaxations of candidate slabs, 3 runs (at most 128 atoms): from 86 s (1 face) to 7.7 min (13 faces) on 16 vCPUs (AMD EPYC), summing to 11 min.", "r²SCAN relaxation in a fixed cell (96 atoms, 6 k-points, cell with vacuum, 15 steps): 8 s on one H100 GPU.", "r²SCAN relaxation in a fixed cell, 2 runs (cell with vacuum): 13 s (24 atoms, 16 k-points, 5 steps) and 2.7 min (96 atoms, 18 k-points, 9 steps) on 16 vCPUs (AMD EPYC).", "r²SCAN single point (96 atoms, 32 k-points, cell with vacuum): 7 s on one H100 GPU.", "r²SCAN single point (24 atoms, 672 k-points): 52 s on 16 vCPUs (AMD EPYC).", "r²SCAN single point, 2 runs: 12 s (24 atoms, 20 k-points, cell with vacuum) and 15 s (12 atoms, 100 k-points) on 4 vCPUs.", "r²SCAN relaxation in a fixed cell, 6 runs (cell with vacuum): from 12 s (24 atoms, 16 k-points, 5 steps) to 12 min (144 atoms, 18 k-points, 10 steps) on 16 vCPUs, summing to 14 min.", "r²SCAN single point, 6 runs (cell with vacuum): from 15 s (36 atoms, 20 k-points) to 9.2 min (144 atoms, 32 k-points) on 16 vCPUs (Intel Xeon), summing to 11 min.", "r²SCAN single point, 6 runs: from 8 s (12 atoms, 210 k-points) to 50 s (24 atoms, 20 k-points, cell with vacuum) on 4 vCPUs, summing to 2.6 min.", "r²SCAN single point with band energies, 4 runs (cell with vacuum): from 44 s (36 atoms, 20 k-points, bands at 38 k-points) to 10 min (144 atoms, 32 k-points, bands at 17 k-points) on 16 vCPUs (Intel Xeon), summing to 13 min.", "r²SCAN single point with band energies (12 atoms, 60 k-points, bands at 1 k-point): 17 s on 4 vCPUs (Intel Xeon).", "HSE06 single point with band energies (12 atoms, 60 k-points, bands at 2 k-points): 19 s on 16 vCPUs (Intel Xeon).", "HSE06 single point, 4 runs (cell with vacuum): from 34 s (24 atoms, 9 k-points) to 32 min (96 atoms, 6 k-points) on 16 vCPUs (Intel Xeon), summing to 34 min.", "r²SCAN single point with band energies (12 atoms, 54 k-points, bands at 1 k-point): 12 s on 4 vCPUs (Intel Xeon Platinum 8259CL).", "Together these used 23 vCPU-hours and 15 s of an H100.", "These runs were for 4 cuts of its faces together."]}}